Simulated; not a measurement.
{"formula": "Mg2TiO4", "space_group": "Fd-3m", "property": "point defect", "of": {"defect": "N on O's site"}, "method": {"name": "HSE06 supercell at one k-point, with the atoms held where r²SCAN left them after a search in PBEsol, and corrected for its size", "program": "VASP 6.6.1, with our DFT code for the band gap and the permittivities, and pydefect 0.10.1 for the correction"}, "notes": ["Charges from +1 to −1 were calculated, in a supercell of 84 atoms whose images lie 10.3 Å apart. There, at one mean-value k-point, away from Γ, VASP relaxed ten defect structures with PBEsol, and then, with r²SCAN, the best at each charge that the defect held. A relaxation stops, often at its first step in the second functional, once it is predicted to gain under 4 meV more in the first or 8 meV in the second, and that gain is counted. One that runs out of steps may have up to 50 meV left. The size correction (after Kumagai and Oba) uses a static permittivity of 9.6.", "Each charge's spin was chosen at a k-point that splits degenerate levels, and in PBEsol unless another came close there, so a higher one may be the true one. Only the nearest neighbours are listed, so longer bonds may be left out.", "In such a compound of Ti, HSE06's gap may be too wide as well as too narrow, and the levels' depths err with it.", "The remaining notes are on the crystal's structure and ground state.", "In a wide-gap oxide of Ti, V, Nb, Ta, Mo or W, the gap in r²SCAN is typically 0 to 15% below the measured edge of absorption, by our tests."], "structure": {"origin_choice": 2, "cell": {"a": 8.378}, "sites": [["Mg", "16c", 0, 0, 0], ["Ti", "8b", 0.375, 0.375, 0.375], ["O", "32e", 0.2482, 0.2482, 0.2482]], "relaxed_in": "r²SCAN", "starting_structure": "a calculated one from the Open Quantum Materials Database"}, "values": {"host_band_gap_eV": 6.3, "stable_charges": [1, 0, -1], "transition_levels": [{"charges": "+1/0", "above_valence_band_eV": 1.87, "below_conduction_band_eV": 4.43}, {"charges": "0/-1", "above_valence_band_eV": 2.77, "below_conduction_band_eV": 3.53}]}, "ground_state": {"method": "r²SCAN", "program": "our DFT code", "energy_above_hull_meV_per_atom": 0, "magnetic_order": "none"}, "notes_on_the_results": {"notes": ["VASP then ran HSE06 on three of the defect's structures and on the perfect cell, with the atoms held. Those are the states that were stable in r²SCAN or might become so, and the hybrid hasn't tested any other charge. The valence-band top is the perfect cell's highest level, moved by r²SCAN's step from its k-point to the true top, and the gap of 6.3 eV is HSE06's by our DFT code.", "As the Fermi level rises through the gap, the defect's charge goes from +1 to 0, then −1. (+1/0) lies 1.87 eV above the valence-band top and 4.43 eV below the conduction-band bottom. (0/−1) lies 2.77 eV above the valence-band top and 3.53 eV below the conduction-band bottom.", "Counting from the valence-band top, the study from r²SCAN's energies, in the same gap, has (+1/0) at 1.86 eV; (0/−1) at 2.82 eV.", "At a charge of −1, it has 1 Ti at 1.78 Å and 3 Mg at 2.08 Å, where O had 1 Ti at 1.84 Å and 3 Mg at 2.08 Å. At a charge of 0, with one unpaired electron and 77% of the atoms' spin on one N, it has 1 Ti at 1.89 Å and 3 Mg at 2.14 to 2.20 Å, where O had 1 Ti at 1.84 Å and 3 Mg at 2.08 Å. At a charge of +1, with two unpaired electrons and 76% of the atoms' spin on one N, it has 1 Ti at 2.03 Å and 3 Mg at 2.29 Å, where O had 1 Ti at 1.84 Å and 3 Mg at 2.08 Å."], "on_the_method": {"known_error": "Only two deep acceptors' levels were checked, which were 0.06 and 0.13 eV deeper than measured."}}, "run_times": {"this_property": ["Our DFT code, r²SCAN single point (14 atoms, 4×4×4 k-mesh): 5 s on 4 vCPUs (AMD EPYC).", "Our DFT code, HSE06 single point with band energies (14 atoms, 4×4×4 k-mesh, bands at 1 k-point): 31 s on 16 vCPUs (AMD EPYC).", "Our DFT code, r²SCAN single point with band energies (14 atoms, 5×5×5 k-mesh, bands at 4 k-points): 9 s on 4 vCPUs (AMD EPYC).", "Our DFT code, r²SCAN DFPT Γ-point phonons, permittivity and Born charges with their ground state (14 atoms, 4×4×4 k-mesh, further k-points of its own for the field's response): 22 s on 16 vCPUs (AMD EPYC).", "pydefect, finite-size charge corrections, 11 runs: 2 to 4 s each on 4 vCPUs (AMD EPYC), summing to 29 s.", "Its runs, timed or not, include those on the perfect crystal, and the semilocal search for the defect's structures."]}}